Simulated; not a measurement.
{"formula": "Ni2FeGa", "space_group": "P4/mmm", "property": "orbital make-up of the electronic states", "method": {"name": "r²SCAN, with Löwdin's projections of the states", "program": "our DFT code", "known_error": "In our tests on 61 crystals, our DFT code and VASP agreed within 0.05 eV on a centre and 1 point on a share nine times in ten, but another choice of orbitals often changes a share by 10 to 60% of itself, and typically moves a centre by 0.1 eV, or by 0.3 for an early metal's d and 0.7 for a metal's p."}, "notes": ["Our DFT code projects the states on free atoms' orbitals, made orthogonal by Löwdin's method, and our own script averages over energy, so counts and shares are approximate.", "A shell's centre is the mean energy of the middle 80% of its filled states, over all its element's atoms, and its marks are the means around their 10% and 90% points. Its count includes its share of the bonds, so a formally empty shell has one too.", "Energies are from the Fermi level, and states are counted down to −12 eV, or −17 for Ga 4s and Ga 4p. A shell may have gaps between its marks, so its centre is a mean and needn't be a level. Weight in a distant band can pull a mark far out, and the centre too.", "Densities of states are of both spins, and are converged to about 5%, except beside narrow peaks and in dips. Those at the Fermi level are averaged over about 0.1 eV, so beside a steep edge they take in its tail.", "The rest of the states lies in shells that aren't named, such as most elements' outer s, or in no orbital, as between the atoms. Most metals' empty p shells aren't projected on, so their neighbours' counts and shares take in part of that weight.", "The remaining notes are on the crystal's structure and ground state.", "r²SCAN puts the magnetic metals Cr, Fe and Co too low in energy beside many of their compounds, so one that has been made can seem unstable, most of all where that element is among its competing phases.", "r²SCAN can give a metal moments that are too large, or that the real one lacks, and can choose the wrong order."], "caution": "The crystal's structure or ground state is in some doubt; see the notes after the results.", "values": {"filled_shells": {"Ni 3d": {"electrons_per_atom": 8.8, "centre_eV": -2.51, "lower_mark_eV": -4.3, "upper_mark_eV": -1.3}, "Fe 3d": {"electrons_per_atom": 6.6, "centre_eV": -3.39, "lower_mark_eV": -5.2, "upper_mark_eV": -1.1}, "Ga 4s": {"electrons_per_atom": 1.3, "centre_eV": -7.62, "lower_mark_eV": -10.1, "upper_mark_eV": -2.2}, "Ga 4p": {"electrons_per_atom": 2.7, "centre_eV": -4.43, "lower_mark_eV": -7.6, "upper_mark_eV": -1.3}}, "states_at_the_fermi_level_per_eV_per_atom": 0.39, "mean_states_per_eV_per_atom_in_ranges_from_the_fermi_level": {"−1.5 to 0 eV": 0.67, "−0.3 to 0 eV": 0.44, "0 to 0.3 eV": 0.69, "0 to 1.5 eV": 0.72}, "shares_at_the_fermi_level_percent": {"Fe 3d": 36, "Ni 3d": 35, "Ga 4p": 16, "Ga 4s": 2, "the rest": 10}, "states_at_the_fermi_level_per_eV_per_atom_of_its_element": {"Ni 3d": 0.27, "Fe 3d": 0.57, "Ga 4s": 0.036, "Ga 4p": 0.26}}, "structure": {"cell": {"a": 3.698, "c": 3.412}, "sites": [["Ni", "2e", 0, 0.5, 0.5], ["Fe", "1a", 0, 0, 0], ["Ga", "1c", 0.5, 0.5, 0]], "relaxed_in": "r²SCAN", "starting_structure": "a calculated one from the Open Quantum Materials Database"}, "ground_state": {"method": "r²SCAN", "program": "our DFT code", "energy_above_hull_meV_per_atom": 50, "magnetic_order": "ferromagnetic"}, "notes_on_the_results": {"notes": ["Within 1.5 eV of the Fermi level the density of states, per eV and atom and averaged over about 0.1 eV, is highest (1.73) at the lower end of that range. Within 1.5 eV of the Fermi level it is lowest (0.39) at +1.40 eV.", "The remaining notes are on the crystal's structure and ground state.", "Another structure of this formula, one built by analogy with a form of Ni₂MnGa, in space group I4/mmm, lies 25 meV per atom below the crystal."]}, "run_times": {"this_property": ["Our DFT code, r²SCAN single point with density of states (4 atoms, 10×10×10 k-mesh, 6,156-point k-mesh for the density of states, spin-polarised): 87 s on 4 vCPUs (Intel Xeon)."]}}